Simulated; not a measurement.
{"material": "amorphous SiO₂/largely crystalline HfO₂ with an oxide layer of 75% Sn and 25% Sc", "family": "dipole layers between amorphous silica and largely crystalline hafnia", "design": {"dopant": "Sc", "codopant": "Sn", "share": 75}, "added_cations_1e14_per_cm2": {"Sc": 1.81, "Sn": 5.44}, "method": "Learned potentials made this structure. NEP89 quenched the two films, and PET-MAD relaxed them, and then, with every mass set to 25 u, melted the middle of the stack at 5000 K, held it at 3200 K for 4.5 ps, cooled it to 1400 K in 9 ps and then to 100 K, and relaxed it. r²SCAN at 500 eV (PAW, Γ point, dipole correction) then relaxed it for up to 12 steps, towards 0.12 eV/Å. Atoms tagged 0 stayed where the potentials put them, and those tagged 2 moved as one body. The undoped stacks' and crystalline oxides' values were calculated beforehand in the DFT code, with the same PAW files. A threshold shift is the vacuum step of a blank, which is the same stack with a layer of HfO₂, less this stack's.", "check_against_measurements": "This method missed its check: for six elements, differences between mean shifts were 0.32 V off, where 0.25 was allowed and predicting no change gives 0.44. That supports a large change's direction, and not its size. The other quantities are unchecked. Measured with Sc alone, in other stacks: −0.05 V for a whole film of its oxide, with fixed charge taken out (Adachi et al., ECS Transactions 11(4), 157, 2007). No measured shift was compared for Sn.", "limits": "There is no silicon channel, gate metal or fixed charge, and the layer was put at the interface by hand. The potentials have no explicit long-range electrostatics. PET-MAD's energies favour large dipoles more than r²SCAN's do, so it probably exaggerates differences between layers. The slab's free faces can set its gap. The melt's height is fixed by an assumed volume for each oxide, which the added thickness mostly repeats.", "note": "This is one small glass. Its step scatters from glass to glass by 0.6 to 1.2 V, depending on the layer, so only the mean of many is a prediction. A state's shares are as the DFT code divides it among the atoms, and another division would give other shares.", "zero_of_the_shifts": "The blank only adds HfO₂ to HfO₂, which should shift nothing, yet its vacuum step lies 0.26 ± 0.05 V from that of the stack with no layer, for an unknown cause. So the zero of these shifts is unsure by about that much, and those from the blank were mostly more negative than the measured ones. This layer's mean shift is negative from the blank and positive from the stack with no layer, so the calculation doesn't show which way it moves a threshold.", "threshold_shift_of_all_cells_V": {"mean": -0.063, "standard_error": 0.071, "cells": 120, "mean_from_the_stack_with_no_layer": 0.221}, "r2SCAN": {"vacuum_step_hafnia_less_silica_eV": -1.603, "slab_gap_eV": 3.228, "highest_filled_state_shares": {"O": 0.95, "Si": 0.02, "Hf": 0.02, "Sc": 0.01, "Sn": 0.0}, "lowest_empty_state_shares": {"O": 0.57, "Si": 0.03, "Hf": 0.06, "Sc": 0.01, "Sn": 0.34}, "threshold_shift_V": 0.186, "largest_force_left_eV_per_angstrom": 0.109, "dopants": {"Sc": {"effective_coordination_number": 4.48, "oxygen_bond_angstrom": 2.066, "share_of_its_oxygens_on_Si": 0.27, "share_of_its_oxygens_on_Hf": 0.55}, "Sn": {"effective_coordination_number": 5.21, "oxygen_bond_angstrom": 2.038, "share_of_its_oxygens_on_Si": 0.38, "share_of_its_oxygens_on_Hf": 0.66}}, "Si_O_Si_bridges": 41, "oxygens_on_one_Si": 14, "O_O_bonds": 0}, "structure_from_the_learned_potentials": {"cell_angstrom": [10.5, 10.5, 29.0], "elements": "O O O O O O Si O O O O O Si Si O O Si O O Si O O Si Si O O O Si O Si Si O O O O O Si O O O Si O O Si Si Si O Si Si Si Si Si O O Si Si O O O O O Si O O Si O O O O O O O Hf O Hf Hf O Hf Hf Hf O Hf O O O O O O O Hf Hf O Hf Hf O O O O Hf O O O Hf O O O O Hf O O O O O Hf O O O Hf Hf Hf O Hf O O O Hf Hf O O O O O O O O O O Hf Hf O O O Hf O O O Sc O O O Sn O Sn O O Sc O O O Sn O O Sn Sn O Sn O", "tags": "11011101000011110100001111110101011001101010001011111001111110011000000121112121222212212121211121221121211211122111211112222122112212222121112211111111111111111111111", "positions_angstrom": [[6.506, 3.465, 11.286], [6.392, 0.863, 11.107], [5.738, 10.232, 6.187], [9.969, 5.519, 16.575], [7.972, 5.075, 12.635], [3.944, 0.147, 10.658], [6.43, 6.566, 7.415], [9.629, 6.562, 11.238], [1.25, 0.537, 7.3], [0.655, 1.933, 5.179], [3.642, 8.702, 6.625], [6.142, 5.999, 8.937], [5.322, 6.789, 15.206], [4.919, 6.482, 9.918], [10.046, 1.379, 8.99], [1.891, 10.403, 16.372], [0.728, 7.141, 7.816], [2.262, 1.827, 9.342], [9.621, 7.134, 5.269], [8.644, 1.46, 8.154], [10.139, 5.967, 7.573], [3.02, 0.403, 5.507], [1.084, 9.515, 12.904], [5.083, 0.204, 11.83], [7.777, 7.74, 12.645], [7.084, 0.64, 14.411], [5.602, 6.841, 13.62], [8.771, 6.449, 12.592], [0.461, 9.756, 5.074], [9.222, 6.372, 15.434], [0.999, 1.764, 8.336], [4.014, 5.38, 10.717], [2.16, 6.698, 7.164], [0.896, 7.38, 9.381], [4.919, 2.336, 9.534], [4.944, 6.432, 6.7], [1.363, 0.512, 5.683], [7.6, 2.311, 9.114], [5.544, 9.334, 12.565], [7.773, 0.113, 7.928], [3.771, 1.192, 9.413], [8.379, 9.39, 5.757], [4.421, 1.118, 13.027], [7.14, 9.61, 6.814], [4.124, 10.233, 6.564], [3.674, 7.267, 7.336], [3.873, 7.527, 15.381], [10.28, 2.947, 6.164], [0.589, 7.189, 10.933], [6.155, 7.835, 12.476], [2.859, 5.091, 11.849], [6.408, 2.253, 10.22], [7.561, 9.723, 17.332], [0.056, 8.493, 7.22], [9.87, 8.713, 5.768], [7.51, 8.246, 16.776], [0.619, 8.662, 11.603], [1.62, 6.093, 11.506], [1.69, 0.44, 12.452], [8.941, 7.994, 15.927], [1.164, 7.68, 16.046], [9.252, 5.818, 6.217], [8.962, 2.128, 6.702], [5.677, 7.349, 11.027], [7.394, 3.556, 12.656], [9.746, 4.379, 5.573], [3.961, 7.389, 8.931], [6.796, 8.162, 7.478], [7.65, 5.815, 6.622], [4.055, 0.388, 8.058], [0.745, 3.134, 7.48], [8.699, 6.944, 20.304], [5.224, 6.766, 22.396], [2.148, 8.569, 13.673], [6.945, 8.173, 19.846], [1.771, 0.756, 18.375], [5.223, 2.882, 23.869], [7.003, 3.184, 19.725], [3.473, 4.178, 23.499], [1.611, 6.152, 17.828], [1.724, 2.882, 23.871], [6.975, 9.429, 23.497], [10.474, 0.399, 22.111], [6.973, 2.928, 21.915], [5.195, 5.323, 15.912], [5.226, 8.134, 23.867], [5.223, 0.074, 23.921], [3.191, 5.545, 13.375], [3.472, 2.927, 21.914], [3.505, 3.69, 16.572], [3.474, 9.428, 23.497], [10.166, 1.998, 18.2], [6.971, 4.178, 23.499], [0.059, 8.55, 19.838], [0.358, 4.76, 18.879], [1.793, 7.127, 20.226], [3.474, 0.4, 22.107], [7.511, 7.214, 18.049], [8.722, 6.764, 22.397], [10.477, 8.179, 21.91], [7.56, 4.347, 17.92], [8.658, 9.504, 19.829], [10.474, 9.426, 23.498], [10.424, 7.25, 18.363], [3.475, 5.651, 22.11], [5.197, 1.773, 20.225], [5.173, 7.221, 20.286], [1.723, 6.764, 22.395], [7.706, 5.861, 15.314], [5.626, 9.559, 19.359], [8.651, 3.016, 15.528], [8.724, 8.133, 23.868], [8.723, 0.075, 23.926], [8.727, 0.478, 18.421], [1.731, 2.627, 16.992], [3.455, 10.109, 18.426], [10.475, 2.926, 21.917], [8.987, 5.708, 18.649], [10.35, 3.113, 19.88], [3.436, 8.426, 19.788], [3.03, 4.672, 18.431], [5.225, 1.515, 22.396], [3.475, 8.177, 21.912], [1.723, 5.324, 23.922], [5.223, 5.324, 23.924], [5.423, 1.507, 14.801], [1.724, 1.514, 22.398], [8.725, 2.883, 23.872], [5.482, 2.826, 16.42], [1.728, 2.112, 20.069], [8.72, 5.324, 23.925], [6.972, 5.65, 22.109], [3.733, 2.152, 18.165], [6.977, 8.179, 21.911], [1.723, 8.132, 23.866], [6.976, 0.402, 22.109], [1.725, 0.074, 23.924], [3.743, 3.353, 19.838], [10.473, 4.178, 23.501], [5.415, 4.326, 19.863], [8.682, 4.297, 20.133], [8.758, 1.717, 20.252], [8.726, 1.516, 22.4], [10.471, 5.65, 22.111], [2.498, 3.509, 11.909], [8.537, 2.445, 12.64], [3.449, 9.166, 16.532], [0.074, 9.9, 18.117], [9.547, 0.658, 16.122], [3.449, 2.634, 14.825], [6.971, 4.116, 15.966], [3.074, 7.609, 17.989], [2.285, 2.115, 13.303], [2.221, 5.28, 16.021], [6.186, 7.972, 15.934], [8.91, 1.171, 14.059], [4.866, 0.16, 16.302], [7.021, 1.637, 18.316], [1.687, 9.768, 20.006], [0.136, 9.451, 15.974], [10.32, 9.81, 13.947], [9.844, 6.484, 13.914], [2.215, 6.764, 14.558], [10.462, 2.604, 16.164], [6.43, 3.381, 14.011], [5.232, 0.718, 18.284], [0.512, 2.283, 14.26]]}, "structure_after_r2SCAN": {"cell_angstrom": [10.5, 10.5, 29.0], "elements": "O O O O O O Si O O O O O Si Si O O Si O O Si O O Si Si O O O Si O Si Si O O O O O Si O O O Si O O Si Si Si O Si Si Si Si Si O O Si Si O O O O O Si O O Si O O O O O O O Hf O Hf Hf O Hf Hf Hf O Hf O O O O O O O Hf Hf O Hf Hf O O O O Hf O O O Hf O O O O Hf O O O O O Hf O O O Hf Hf Hf O Hf O O O Hf Hf O O O O O O O O O O Hf Hf O O O Hf O O O Sc O O O Sn O Sn O O Sc O O O Sn O O Sn Sn O Sn O", "tags": "11011101000011110100001111110101011001101010001011111001111110011000000121112121222212212121211121221121211211122111211112222122112212222121112211111111111111111111111", "positions_angstrom": [[6.597, 3.709, 11.154], [6.454, 1.107, 11.099], [5.738, 10.232, 6.187], [10.107, 6.039, 16.457], [8.043, 5.45, 12.479], [4.015, 0.309, 10.654], [6.43, 6.566, 7.415], [9.773, 6.874, 11.164], [1.25, 0.537, 7.3], [0.655, 1.933, 5.179], [3.642, 8.702, 6.625], [6.142, 5.999, 8.937], [5.514, 7.247, 15.132], [4.998, 6.615, 9.923], [10.047, 1.366, 8.993], [2.137, 10.892, 16.238], [0.728, 7.141, 7.816], [2.288, 1.883, 9.306], [9.621, 7.134, 5.269], [8.644, 1.46, 8.154], [10.139, 5.967, 7.573], [3.02, 0.403, 5.507], [1.229, 9.886, 12.771], [5.149, 0.45, 11.808], [7.885, 8.1, 12.484], [7.279, 1.066, 14.28], [5.764, 7.159, 13.546], [8.874, 6.807, 12.482], [0.461, 9.756, 5.074], [9.349, 6.868, 15.314], [0.999, 1.764, 8.336], [4.154, 5.559, 10.806], [2.16, 6.698, 7.164], [1.008, 7.507, 9.335], [4.95, 2.452, 9.46], [4.944, 6.432, 6.7], [1.363, 0.512, 5.683], [7.629, 2.395, 9.045], [5.611, 9.59, 12.533], [7.773, 0.113, 7.928], [3.809, 1.285, 9.363], [8.379, 9.39, 5.757], [4.524, 1.422, 12.988], [7.14, 9.61, 6.814], [4.124, 10.233, 6.564], [3.674, 7.267, 7.336], [4.069, 8.008, 15.253], [10.28, 2.947, 6.164], [0.727, 7.505, 10.894], [6.262, 8.124, 12.359], [2.954, 5.4, 11.889], [6.446, 2.444, 10.149], [7.767, 10.24, 17.247], [0.056, 8.493, 7.22], [9.87, 8.713, 5.768], [7.699, 8.773, 16.656], [0.735, 9.016, 11.487], [1.791, 6.503, 11.571], [1.814, 0.824, 12.342], [9.11, 8.494, 15.797], [1.366, 8.168, 15.925], [9.252, 5.818, 6.217], [8.962, 2.128, 6.702], [5.768, 7.61, 10.923], [7.516, 3.916, 12.498], [9.746, 4.379, 5.573], [3.961, 7.389, 8.931], [6.796, 8.162, 7.478], [7.65, 5.815, 6.622], [4.055, 0.388, 8.058], [0.745, 3.134, 7.48], [8.973, 7.59, 20.175], [5.487, 7.443, 22.275], [2.344, 8.963, 13.493], [7.21, 8.814, 19.72], [2.038, 1.323, 18.255], [5.486, 3.559, 23.749], [7.255, 3.796, 19.592], [3.736, 4.855, 23.379], [1.87, 6.715, 17.718], [1.987, 3.559, 23.751], [7.238, 10.106, 23.376], [10.737, 1.076, 21.99], [7.236, 3.605, 21.794], [5.37, 5.798, 15.866], [5.489, 8.811, 23.746], [5.486, 0.751, 23.801], [3.335, 5.848, 13.401], [3.734, 3.604, 21.794], [3.708, 4.2, 16.426], [3.737, 10.105, 23.376], [10.363, 2.587, 18.067], [7.234, 4.855, 23.378], [0.309, 9.137, 19.708], [0.607, 5.349, 18.76], [2.049, 7.761, 20.123], [3.737, 1.077, 21.987], [7.722, 7.762, 17.944], [8.984, 7.441, 22.276], [10.74, 8.856, 21.79], [7.804, 4.896, 17.796], [8.913, 10.128, 19.717], [10.737, 10.103, 23.378], [10.679, 7.826, 18.233], [3.738, 6.328, 21.989], [5.457, 2.407, 20.094], [5.437, 7.859, 20.172], [1.986, 7.441, 22.274], [7.831, 6.353, 15.2], [5.87, 10.202, 19.287], [8.834, 3.504, 15.388], [8.987, 8.81, 23.747], [8.986, 0.752, 23.806], [8.951, 1.05, 18.284], [1.931, 3.143, 16.851], [3.715, 10.681, 18.295], [10.737, 3.603, 21.796], [9.23, 6.295, 18.526], [10.595, 3.708, 19.749], [3.706, 9.043, 19.67], [3.261, 5.22, 18.3], [5.488, 2.192, 22.276], [3.738, 8.854, 21.792], [1.986, 6.001, 23.802], [5.486, 6.001, 23.803], [5.639, 1.979, 14.663], [1.986, 2.191, 22.278], [8.988, 3.56, 23.751], [5.692, 3.307, 16.302], [1.968, 2.715, 19.948], [8.983, 6.001, 23.805], [7.235, 6.327, 21.989], [3.953, 2.705, 18.049], [7.24, 8.856, 21.791], [1.986, 8.81, 23.745], [7.239, 1.079, 21.988], [1.987, 0.75, 23.804], [3.995, 3.952, 19.713], [10.736, 4.855, 23.38], [5.662, 4.932, 19.718], [8.932, 4.919, 20.015], [8.999, 2.346, 20.129], [8.988, 2.192, 22.279], [10.734, 6.327, 21.991], [2.497, 3.852, 11.89], [8.703, 2.852, 12.504], [3.715, 9.677, 16.413], [0.311, 10.462, 17.994], [9.756, 1.146, 16.02], [3.641, 3.076, 14.716], [7.174, 4.591, 15.866], [3.321, 8.192, 17.88], [2.442, 2.448, 13.255], [2.407, 5.794, 15.94], [6.362, 8.468, 15.836], [9.104, 1.61, 13.936], [5.122, 0.677, 16.207], [7.263, 2.219, 18.186], [1.933, 10.383, 19.878], [0.368, 9.945, 15.887], [10.512, 10.199, 13.863], [9.937, 6.898, 13.788], [2.414, 7.222, 14.444], [10.642, 3.106, 16.048], [6.588, 3.788, 13.88], [5.476, 1.316, 18.149], [0.679, 2.691, 14.172]]}, "run_times": ["melt and quench of 2 cells with the learned potential PET-MAD, 64 runs (167 atoms): 2,119 to 5,516 s each on 4 vCPUs (AMD EPYC, Intel Xeon).", "r²SCAN relaxation, 127 runs (167 atoms): 116 to 1,240 s each on 16 vCPUs (AMD EPYC, Intel Xeon).", "HSE06 single point, 4 runs (167 atoms): 439 to 842 s each on 16 vCPUs (AMD EPYC, Intel Xeon)."]}